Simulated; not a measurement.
{"formula": "Ba7Nb6O21", "space_group": "R-3m", "property": "relaxed structure and formation energy", "method": {"name": "r²SCAN", "program": "dft", "known_error": "On oxides and halides in our tests, it missed measured formation enthalpies by 0.07 eV per atom and volumes by 1% on average. Its competing phases and elements may have used one too. Put on one zero, their energies agreed within 0.13 meV per atom in nine of ten, but about one magnetic run in fifty ended in another state."}, "notes": ["A learned potential took the relaxation's first steps, and DFT finished it. No distortion of lower symmetry was looked for, except any that an order of spins or orbitals brings, so the crystal may be unstable against one.", "The hull is built from a list of measured and predicted phases of these elements, in the same method. Most of those were relaxed by a learned potential and then loosely by DFT, which in a few left the potential's cell as it was.", "In our tests the cohesive energies of 22 transition metals missed by 0.4 eV per atom on average, and a compound carries its elements' errors in proportion.", "The states at the Fermi level are averaged over about 0.1 eV.", "A label such as Ba1 counts that element's sites, in the structure's order.", "The formation energy is relative to bcc Ba, bcc Nb and O₂ molecules.", "Our list of phases has no other structure of this formula, so none was compared."], "structure": {"cell": {"a": 5.805, "c": 49.667}, "sites": [["Ba", "3a", 0, 0, 0], ["Ba", "6c", 0, 0, 0.1498], ["Ba", "6c", 0, 0, 0.2355], ["Ba", "6c", 0, 0, 0.382], ["Nb", "6c", 0, 0, 0.0723], ["Nb", "6c", 0, 0, 0.3097], ["Nb", "6c", 0, 0, 0.4562], ["O", "9e", 0.5, 0, 0], ["O", "18h", 0.1635, 0.8365, 0.4731], ["O", "18h", 0.1647, 0.8353, 0.0931], ["O", "18h", 0.1658, 0.8342, 0.9532]], "relaxed_in": "r²SCAN", "before_relaxation": {"source": "a guess, made by putting other elements into another crystal's structure, and relaxing or resizing it with learned potentials", "space_group": "R-3m", "cell": {"a": 5.81, "c": 49.723}, "sites": [["Ba", "3a", 0, 0, 0], ["Ba", "6c", 0, 0, 0.1498], ["Ba", "6c", 0, 0, 0.2354], ["Ba", "6c", 0, 0, 0.3818], ["Nb", "6c", 0, 0, 0.0723], ["Nb", "6c", 0, 0, 0.3096], ["Nb", "6c", 0, 0, 0.4561], ["O", "9e", 0.5, 0, 0], ["O", "18h", 0.1635, 0.8365, 0.473], ["O", "18h", 0.165, 0.835, 0.0929], ["O", "18h", 0.1659, 0.8341, 0.9533]]}}, "values": {"formation_energy_eV_per_atom": -3.184, "energy_above_hull_meV_per_atom": 0, "cohesive_energy_eV_per_atom": 6.49, "band_gap_eV": 0.0, "states_at_fermi_level_per_eV_per_atom": 0.12, "unenhanced_sommerfeld_coefficient_mJ_per_K2_per_mol_of_atoms": 0.29, "density_g_per_cm3": 6.37, "volume_Å3_per_atom": 14.21, "magnetic_order": "none", "dimensions_of_bonding": 3, "is_polar": false, "nearest_neighbours_Å": {"Nb–O": 1.85, "Ba–O": 2.69}, "neighbours": {"Ba1, Ba3 and Ba4": "12 O at 2.69 to 3.04 Å [BaO₁₂ cuboctahedron]", "Ba2": "12 O (3 at 2.77, 6 at 2.94 and 3 at 3.26 Å) [BaO₁₂ anticuboctahedron]", "Nb1 and Nb2": "6 O at 1.95 to 2.09 Å [NbO₆ octahedron, angles 87 to 94°]", "Nb3": "6 O (3 at 1.85 and 3 at 2.25 Å) [NbO₆ octahedron, uneven bonds, angles 81 to 101°]", "O1 and O4": "2 Nb at 2.04 to 2.09 Å (177 to 180° apart) and 4 Ba at 2.86 to 3.04 Å", "O2": "1 Nb at 1.85 Å and 4 Ba (1 at 2.69, 1 at 2.77 and 2 at 2.94 Å)", "O3": "2 Nb at 1.95 and 2.25 Å (171° apart) and 4 Ba (1 at 2.79, 2 at 2.91 and 1 at 3.26 Å)"}, "shortest_distances_of_other_pairs_Å": {"Ba–Nb": 3.55, "Ba–Ba": 3.75}, "lowest_mixture_of_other_formulas": [{"formula": "Ba5Nb4O15", "space_group": "P-3m1", "share_of_atoms": 0.706, "formation_energy_eV_per_atom": -3.21, "structure_is_from": "the Materials Project"}, {"formula": "BaNbO3", "space_group": "Pm-3m", "share_of_atoms": 0.294, "formation_energy_eV_per_atom": -3.116, "structure_is_from": "the Materials Project"}], "energy_above_that_mixture_meV_per_atom": -2}, "notes_on_the_results": {"notes": ["Through their 12 O, Ba1 and Ba4 each share faces with 6 Ba and 8 Nb, and corners with 12 Ba. Through its 12 O, Ba2 shares faces with 7 Ba and 4 Nb, and corners with 9 Ba and 3 Nb. Through its 12 O, Ba3 shares faces with 7 Ba and 7 Nb, and corners with 9 Ba. Through their 6 O, Nb1 and Nb2 each share faces with 8 Ba, and corners with 6 Nb (Nb–O–Nb 171 to 180°). Through its 6 O, Nb3 shares faces with 7 Ba, and corners with 3 Ba and 3 Nb (Nb–O–Nb 171°).", "The relaxed crystal is itself among the listed phases, one built by analogy with a form of Sr₇Nb₆O₂₁.", "No lower state came from starting with parallel or opposed spins. The first, coarse run had moments, which died in the relaxation.", "Its Fermi level lies about 0.4 eV above a gap of about 2.7 eV, with 2 electrons between them for every 34 atoms."]}, "run_times": {"relaxation_and_ground_state": ["The learned potential PET-MAD, first guess at the structure, which DFT may not use (34 atoms): 12 s on 4 vCPUs (AMD EPYC).", "r²SCAN single point, 4 runs (34 atoms): from 15 s (49 k-points, light settings) to 33 s (25 k-points, spin-polarised) on 4 vCPUs (AMD EPYC), summing to 83 s.", "r²SCAN single point, 21 runs: from 10 s (34 atoms, 49 k-points, spin-polarised, light settings) to 2.2 min (68 atoms, 64 k-points, spin-polarised, light settings) on 16 vCPUs (AMD EPYC), summing to 13 min.", "r²SCAN relaxation, 4 runs (spin-polarised): from 49 s (34 atoms, 100 k-points, 7 steps) to 57 s (34 atoms, 100 k-points, 9 steps) on 16 vCPUs (AMD EPYC), summing to 3.5 min.", "r²SCAN single point (68 atoms, 25 k-points, spin-polarised, light settings): 89 s on 16 vCPUs (AMD EPYC).", "r²SCAN single point, 4 runs (68 atoms, 121 k-points, spin-polarised): 14 to 15 min each on 32 vCPUs (AMD EPYC), summing to 59 min.", "r²SCAN relaxation, 2 runs (68 atoms, 49 k-points, spin-polarised, 6 steps): 19 to 20 min each on 32 vCPUs (AMD EPYC).", "r²SCAN single point with band energies (34 atoms, 98 k-points, bands at 80 k-points): 29 s on 16 vCPUs (AMD EPYC).", "Together these used 57 vCPU-hours."]}}